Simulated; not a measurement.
{"formula": "LaGaTeO6", "space_group": "P-31c", "property": "Seebeck coefficient against doping and temperature", "of": {"carriers": "holes"}, "method": {"name": "Boltzmann equation at a constant relaxation time, on HSE06's bands with spin–orbit coupling, as our own script fitted them to its levels and r²SCAN's", "program": "The DFT code and BoltzTraP2 26.3.1", "known_error": "In our only tests with gaps over 1 eV in r²SCAN, on three oxides and TiCoSb, whose gaps reach 2.2 eV, it fell short of all 14 measured coefficients, typically by a third. Our checks add no k-points between the lines that a note describes, so a value can occasionally be off by several times what they show, above all where many bands cross near an edge, as in a supercell."}, "notes": ["Each mass is that of one parabolic band with as many holes and the same conductivity or Seebeck coefficient.", "The values without an axis are for grains of all orientations side by side.", "While one sign of carrier conducts, the coefficient depends on how the relaxation time changes with energy, and not on its length. The second set of values has scattering in proportion to the density of states, which in doped crystals missed measurements by more, nearly always falling short, and sometimes had the wrong sign.", "Doping only moves the Fermi level in the static crystal's bands, which is crude at 10²¹ per cm³. Phonon drag and polarons are left out, and whether the crystal can be so doped or so heated isn't calculated.", "The remaining notes are on the crystal's structure and ground state.", "The gap in r²SCAN is typically 20 to 30% too narrow, by our tests."], "caution": "Some of these results are doubtful; see the notes after them.", "structure": {"cell": {"a": 5.154, "c": 10.475}, "sites": [["La", "2b", 0, 0, 0], ["Ga", "2c", "1/3", "2/3", 0.25], ["Te", "2d", "2/3", "1/3", 0.25], ["O", "12i", 0.0083, 0.3773, 0.646]], "relaxed_in": "r²SCAN", "starting_structure": "a calculated one from the Alexandria database"}, "values": {"net_doping_per_cm3": [1e+18, 1e+19, 1e+20, 1e+21], "seebeck_coefficient_microvolt_per_K": {"300 K": [763, 565, 367, 173], "600 K": [832, 633, 435, 238], "900 K": [869, 671, 472, 275]}, "seebeck_coefficient_with_scattering_by_density_of_states_microvolt_per_K": {"300 K": [725, 527, 329, 135], "600 K": [800, 602, 404, 208], "900 K": [848, 650, 452, 255]}, "seebeck_coefficient_by_axis_microvolt_per_K": {"a": {"300 K": [756, 557, 359, 163], "600 K": [824, 626, 428, 231], "900 K": [865, 667, 469, 271]}, "c": {"300 K": [777, 579, 381, 190], "600 K": [844, 645, 447, null], "900 K": [null, null, null, null]}}, "conductivity_over_relaxation_time_1e18_per_ohm_m_s": {"300 K": [0.0071, 0.071, 0.7, 6.2], "600 K": [0.0043, 0.043, 0.43, 4.0], "900 K": [0.0031, 0.031, 0.31, 2.9]}, "conductivity_over_relaxation_time_by_axis_1e18_per_ohm_m_s": {"a": {"300 K": [0.007, 0.07, 0.69, 6.0], "600 K": [0.004, 0.04, 0.39, 3.6], "900 K": [0.0028, 0.028, 0.28, 2.6]}, "c": {"300 K": [0.0073, 0.073, 0.72, 6.7], "600 K": [0.005, 0.05, 0.49, null], "900 K": [null, null, null, null]}}, "fermi_level_below_the_valence_band_top_eV": {"300 K": [-0.18, -0.12, -0.06, 0.01], "600 K": [-0.41, -0.29, -0.17, -0.05], "900 K": [-0.66, -0.48, -0.3, -0.12]}, "conductivity_mass_in_electron_masses": {"300 K": [4.0, 4.0, 4.0, 4.5], "600 K": [6.6, 6.6, 6.6, 7.1], "900 K": [9.2, 9.2, 9.2, 9.6]}, "seebeck_mass_in_electron_masses": {"300 K": [8.1, 8.1, 8.0, 7.5], "600 K": [6.9, 6.9, 6.8, 6.6], "900 K": [6.1, 6.1, 6.1, 6.0]}, "highest_power_factor_over_relaxation_time_1e10_W_per_m_K2_s": {"300 K": 19, "600 K": 23, "900 K": 22}, "doping_at_that_power_factor_per_cm3": {"300 K": 9e+20, "600 K": 1e+21, "900 K": 1e+21}, "seebeck_coefficient_at_that_power_factor_microvolt_per_K": {"300 K": 182, "600 K": 238, "900 K": 275}, "gap_of_these_bands_eV": 5.28}, "ground_state": {"method": "r²SCAN", "program": "dft", "energy_above_hull_meV_per_atom": 0, "magnetic_order": "none"}, "notes_on_the_results": {"notes": ["The bands are r²SCAN's, corrected by a fit to HSE06's own levels at 50 k-points. Near the edges the fit misses a point that is left out of it by about 9 meV, on average.", "The bands have a gap of 5.28 eV, against a gap of 4.17 eV in r²SCAN with spin–orbit coupling. HSE06 places f bands only roughly, so these results would be unreliable if the narrow f bands of La lay near a band edge, which this calculation doesn't tell.", "Within 0.3 eV of their top, the valence bands have maxima at a point near k = (0.17, 0.15, 0.33) (6 valleys), at Γ (one valley, 0.09 eV lower), at a point near k = (0.38, −0.19, 0.31) (6 valleys, 0.14 eV lower), at a point near k = (0.13, 0.12, 0.06) (6 valleys, 0.15 eV lower) and further off at other points. Here k is in the reciprocal axes of the conventional cell. Valleys with a barrier of under 15 meV between them count as one. Where two bands cross, the interpolation can make the crossing look like a valley.", "The sums count the calculated bands' states within 1.2 eV of the band edges, with BoltzTraP2's limit on the Fermi function's argument (fd._FD_XMAX) set to 60. For the second set, our script finds the mean squared velocity at each energy in bins of 0.005 meV, on up to eight randomly shifted k-meshes.", "BoltzTraP2 interpolated the bands from 191 k-points that symmetry leaves distinct, and misses further points near the edges by about 1 meV. The crystal's lattice planes lie up to 10.5 Å apart, so each k-point near a band edge was put on a line of 16 across the zone, at right angles to those planes. As a check, the sums were repeated with lines of half as many, and with a Fourier series that is smoother from one line to the next, each time with other random shifts. That changes the given tables of Seebeck coefficients and conductivities by 5% or less, with a coefficient's size taken as at least 86 μV/K and at most 500. Any that it changes by over 5%, or doesn't give, is null, as is an axis's coefficient wherever its conductivity is. So is any mass or power factor that rests on one, or itself changes by over 10%, or whose best doping isn't settled.", "The highest power factor is sought among the dopings of 10¹⁷ to 10²¹ per cm³ that give the coefficient the carriers' own sign, and leave the Fermi level within 0.5 eV of the gap. At 600 and 900 K it is still rising at one of those limits."]}, "run_times": {"this_property": ["r²SCAN+SOC single point with band energies, 4 runs (18 atoms, 48 k-points): from 9 s (bands at 4 k-points) to 29 s (bands at 68 k-points) on 16 vCPUs, summing to 66 s.", "Gaussian-process model of a hybrid's correction to the bands, 4 runs: 1 to 2 s each on 4 vCPUs (Intel Xeon), summing to 5 s.", "HSE06+SOC single point with band energies, 6 runs (18 atoms, 32 k-points, light settings): from 99 s (bands at 6 k-points) to 2.3 min (bands at 9 k-points) on 32 vCPUs (AMD EPYC), summing to 11 min.", "r²SCAN+SOC single point with band energies, 2 runs (18 atoms, 48 k-points): 64 s (bands at 71 k-points) and 66 s (bands at 70 k-points) on 16 vCPUs (Intel Xeon).", "BoltzTraP2, band interpolation and Boltzmann transport, 3 runs (18 atoms): from 23 s to 27 s (both of those: 17 bands, 191 irreducible k-points) on 4 vCPUs (AMD EPYC), summing to 77 s.", "BoltzTraP2, band interpolation and search for valleys (18 atoms, 17 bands, 56 irreducible k-points): 2 s on 4 vCPUs (AMD EPYC).", "Together these used 7.0 vCPU-hours."]}}